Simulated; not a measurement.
{"formula": "CaPd10P3", "space_group": "Fm-3m", "property": "Bader charges", "method": {"name": "r²SCAN, with Bader's analysis of the density", "program": "our DFT code", "known_error": "In our tests on over 100 crystals, our DFT code's and VASP's mean charges of an element differed by 0.01 e in the median, and by about 0.3 e at most, in perchlorates, where our DFT code's match a calculation with all the electrons."}, "notes": ["Sites are numbered by element in the order of the structure's list, and are given only where an element's atoms differ by 0.05 e or more.", "A Bader charge is not an oxidation state: in a salt it's usually smaller, and in an alloy it also counts how the atoms share the space.", "Our own script averages the atoms' charges, and gives any maximum of the density on a bond between two like atoms of a non-metal or metalloid to those atoms.", "Electrons between the atoms, as in an electride, count as an atom's unless the density has a maximum there."], "values": {"mean_charges_e": {"Ca": 1.41, "Pd": -0.14, "P": 0.01}, "charges_of_unlike_sites_e": {"Pd1": -0.11, "Pd2": -0.17}, "mean_basin_volumes_Å3": {"Ca": 12.6, "Pd": 17.1, "P": 12.4}}, "structure": {"cell": {"a": 12.092}, "sites": [["Ca", "8c", 0.25, 0.25, 0.25], ["Pd", "32f", 0.3859, 0.3859, 0.3859], ["Pd", "48h", 0, 0.1722, 0.1722], ["P", "24e", 0.2601, 0, 0]], "relaxed_in": "r²SCAN", "starting_structure": "a calculated one from the Alexandria database"}, "ground_state": {"method": "r²SCAN", "program": "our DFT code", "energy_above_hull_meV_per_atom": 19, "magnetic_order": "none"}, "run_times": {"this_property": ["Our DFT code, r²SCAN single point with Bader charges (28 atoms, 6×6×6 k-mesh): 23 s on 16 vCPUs (Intel Xeon)."]}}